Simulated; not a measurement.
{"formula": "BiB3O6", "space_group": "C2", "property": "elastic stiffness", "method": {"name": "r²SCAN, from the stresses under strains of about 1% with the atoms relaxed, at 0 K", "program": "dft", "known_error": "In our tests of r²SCAN on semiconductors and insulators without moments, the bulk modulus was typically 6% from the measured one (167 crystals), and the shear modulus 4%, mostly too high (57)."}, "notes": ["The constants are the independent ones, in Voigt's notation, with x along a and y in the plane of a and b.", "The first three moduli are a polycrystal's, as Hill's means of Reuss's and Voigt's bounds, and they give the sound speeds and the Debye temperature. The hydrostatic bulk modulus is a single crystal's, in the limit of zero pressure. The minimum conductivity is Cahill's estimate of what vibrations alone would carry in the same solid fully disordered, at high temperature, and isn't the crystal's.", "An elastically stable crystal can still have unstable vibrations.", "The values leave out spin–orbit coupling.", "The remaining notes are on the crystal's structure and ground state.", "A real form can lie above another if it is made at high pressure or temperature. DFT can also misrank two forms, as r²SCAN puts rutile above anatase, and hcp Co above bcc.", "With spin–orbit coupling a gap in r²SCAN is usually too narrow, so it needn't be nearer the real one than the gap without."], "caution": "Some of these results are doubtful; see the notes after them.", "structure": {"cell": {"a": 7.09, "b": 5.079, "c": 6.546, "beta": 105.24}, "sites": [["Bi", "2a", 0, 0, 0], ["B", "2b", 0, 0.7148, 0.5], ["B", "4c", 0.2485, 0.5587, 0.3051], ["O", "4c", 0.0928, 0.8897, 0.6829], ["O", "4c", 0.1478, 0.5491, 0.4519], ["O", "4c", 0.2084, 0.7034, 0.1227]], "relaxed_in": "r²SCAN", "starting_structure": "a measured one from the Crystallography Open Database"}, "values": {"bulk_modulus_GPa": 52.1, "shear_modulus_GPa": 31.7, "young_modulus_GPa": 79.0, "poisson_ratio": 0.25, "elastically_stable": true, "elastic_constants_GPa": {"C11": 214, "C12": 67.6, "C13": 66.1, "C22": 46.5, "C23": 10.5, "C33": 132, "C44": 14.3, "C55": 79.8, "C66": 72.7, "C15": -61.1, "C25": 9.6, "C35": -59.6, "C46": -7.8}, "density_g_per_cm3": 4.93, "hydrostatic_bulk_modulus_GPa": 28.6, "bulk_modulus_bounds_GPa": [28.6, 75.6], "shear_modulus_bounds_GPa": [13.5, 49.9], "universal_anisotropy_index": 15, "bulk_over_shear_modulus": 1.64, "young_moduli_along_x_y_z_GPa": [42.0, 10.8, 78.4], "linear_compressibilities_along_x_y_z_per_TPa": [-14.0, 42.8, 6.09], "longitudinal_sound_speed_km_per_s": 4.38, "transverse_sound_speed_km_per_s": 2.54, "mean_sound_speed_km_per_s": 2.81, "debye_temperature_K": 373, "minimum_lattice_thermal_conductivity_W_per_m_K": 1.0}, "measured": ["Measured: bulk modulus 38 GPa (high-pressure powder XRD).", "Measured: density 4.9 g/cm³.", "Measured: density 5.033 g/cm³ (α, single crystal)."], "ground_state": {"method": "r²SCAN", "program": "dft", "energy_above_hull_meV_per_atom": 12, "magnetic_order": "none"}, "notes_on_the_results": {"notes": ["The crystal is so anisotropic that its polycrystal's moduli are only a rough guide.", "The remaining notes are on the crystal's structure and ground state.", "The crystal lies 12 meV per atom above another structure of this formula, one from the Materials Project in space group Pca2_1.", "Without spin–orbit coupling, a wide gap in r²SCAN of an oxide of Bi is typically within about 10% of the measured edge of absorption."]}, "run_times": {"this_property": ["r²SCAN relaxation in a fixed cell for the elastic constants, 9 runs (10 atoms, 192 k-points): from 7 s (2 steps) to 22 s (7 steps) on 16 vCPUs (AMD EPYC), summing to 2.3 min."]}}